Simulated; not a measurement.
{"formula": "YCoSn2", "space_group": "Immm", "property": "plasma frequency and Fermi velocity", "method": {"name": "r²SCAN", "program": "The DFT code and BoltzTraP2 26.3.1", "known_error": "In our tests on 28 metals, its plasma frequencies missed the measured ones by 13% in the median and were mostly too high, most of all in the magnets Fe and FeSn, at 1.7 and 2.6 times the measured."}, "notes": ["BoltzTraP2 interpolated the bands from 793 irreducible k-points. The sums over the Fermi surface are at 300 K, without spin–orbit coupling. The plasma frequency is Drude's, unscreened. All electrons are taken to have one mean free path λ, which isn't calculated. Correlations that make electrons heavier are left out.", "The remaining notes are on the crystal's structure and ground state.", "r²SCAN puts the magnetic metals Cr, Fe and Co too low in energy beside many of their compounds, so one that has been made can seem unstable, most of all where that element is among its competing phases."], "structure": {"cell": {"a": 4.438, "b": 9.277, "c": 16.638}, "sites": [["Y", "4g", 0, 0.2308, 0], ["Y", "4i", 0, 0, 0.2097], ["Co", "8l", 0, 0.2512, 0.3535], ["Sn", "4i", 0, 0, 0.4137], ["Sn", "4j", 0.5, 0, 0.0835], ["Sn", "8l", 0, 0.3335, 0.1968]], "relaxed_in": "r²SCAN", "starting_structure": "a calculated one from the Alexandria database"}, "values": {"plasma_frequency_eV": 2.52, "rms_fermi_velocity_1e5_m_per_s": 3.63, "resistivity_times_mean_free_path_1e-16_ohm_m2": 30.0, "lowest_plasma_frequency_eV": 1.28, "highest_plasma_frequency_eV": 3.87, "resistivity_times_mean_free_path_along_best_axis_1e-16_ohm_m2": 13.3, "resistivity_times_mean_free_path_along_worst_axis_1e-16_ohm_m2": 95.8}, "ground_state": {"method": "r²SCAN", "program": "dft", "energy_above_hull_meV_per_atom": 80, "magnetic_order": "none"}, "notes_on_the_results": {"notes": ["The plasma frequency is 3.87 eV along a, 1.55 along c and 1.28 along b, with a root mean square of 2.52. On their own k-mesh, these sums have 0.39 states per eV and atom at the Fermi level.", "The resistivity times λ is 13.3 × 10⁻¹⁶ Ω m² along a, 70.0 along c and 95.8 along b, with a harmonic mean of 30.0."]}, "run_times": {"this_property": ["r²SCAN single point with band energies, 7 runs (16 atoms, 135 k-points): from 21 s (bands at 48 k-points) to 96 s (bands at 793 k-points) on 16 vCPUs (Intel Xeon), summing to 7.7 min.", "BoltzTraP2, band interpolation and Boltzmann transport, 4 runs (16 atoms, 9 bands): from 4 s (123 irreducible k-points) to 7 s (793 irreducible k-points) on 4 vCPUs (AMD EPYC), summing to 20 s.", "Together these used 2.1 vCPU-hours."]}}